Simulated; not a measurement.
{"formula": "Li4RuSbO6", "space_group": "C2", "property": "electric field gradients and quadrupole couplings", "method": {"name": "r²SCAN", "program": "dft", "known_error": "In our tests on 74 crystals, none a known magnet or with a U, 83 quadrupole couplings lay typically 10% from the measured ones, but small ones can be far off, and in four salts with nearly degenerate d orbitals Fe's Mössbauer splittings were mostly 1.6 to 3 times too large."}, "notes": ["The gradients are for atoms at rest. Vzz is the tensor's principal value of largest size. A coupling is the size of eQVzz/h, for the isotope's tabulated quadrupole moment Q (Stone, IAEA, INDC(NDS)-0833, 2021). A site's number counts its element's sites in the structure's order.", "Spin–orbit coupling is left out, which can move the gradients at and beside Sb. In our tests it moved some heavy elements' by next to nothing, and Bi's in Bi₂Se₃ by over half.", "The gradients are those of the magnetic state, whose order, uneven filling of the orbitals or slight distortion can give a site a gradient or an asymmetry that the structure's symmetry forbids. Where it makes a site's atoms differ, the largest is given. An NQR line leaves out the hyperfine field of that order, which would split it.", "The remaining notes are on the crystal's structure and ground state.", "The magnetic orders were compared without spin–orbit coupling, which is strong on Ru, and can change which is lowest.", "r²SCAN can choose the wrong magnetic order, or give one to a crystal that really has none."], "caution": "Some of these results are doubtful; see the notes after them.", "structure": {"cell": {"a": 5.25, "b": 8.98, "c": 5.124, "beta": 110.16}, "sites": [["Li", "2a", 0, 0, 0], ["Li", "2a", 0, 0.3185, 0], ["Li", "2a", 0, 0.6849, 0], ["Li", "2b", 0, 0.1678, 0.5], ["Ru", "2b", 0, 0.8356, 0.5], ["Sb", "2b", 0, 0.4986, 0.5], ["O", "4c", 0.2299, 0.6612, 0.7344], ["O", "4c", 0.2422, 0.3431, 0.7372], ["O", "4c", 0.2431, 0.4914, 0.2719]], "relaxed_in": "r²SCAN", "starting_structure": "a calculated one from the Open Quantum Materials Database"}, "values": {"sites": {"Li1": {"Vzz_1e21_V_per_m2": 0.097, "asymmetry": 0.39, "isotope": "7Li", "quadrupole_coupling_size_MHz": 0.094, "highest_NQR_line_MHz": 0.048}, "Li2": {"Vzz_1e21_V_per_m2": 0.05, "asymmetry": 0.08, "isotope": "7Li", "quadrupole_coupling_size_MHz": 0.049, "highest_NQR_line_MHz": 0.024}, "Li3": {"Vzz_1e21_V_per_m2": -0.101, "asymmetry": 0.23, "isotope": "7Li", "quadrupole_coupling_size_MHz": 0.097, "highest_NQR_line_MHz": 0.049}, "Li4": {"Vzz_1e21_V_per_m2": -0.018, "asymmetry": 0.13, "isotope": "7Li", "quadrupole_coupling_size_MHz": 0.017, "highest_NQR_line_MHz": 0.009}, "Ru": {"Vzz_1e21_V_per_m2": -18.4, "asymmetry": 0.08, "isotope": "101Ru", "quadrupole_coupling_size_MHz": 205, "highest_NQR_line_MHz": 61.4}, "Sb": {"Vzz_1e21_V_per_m2": 2.7, "asymmetry": 0.53, "Vzz_axis": "at 62° to its shortest bond (to O)", "isotope": "121Sb", "quadrupole_coupling_size_MHz": 35.5, "highest_NQR_line_MHz": 10.1}, "O1": {"Vzz_1e21_V_per_m2": -8.12, "asymmetry": 0.53, "isotope": "17O", "quadrupole_coupling_size_MHz": 5.03, "highest_NQR_line_MHz": 1.44}, "O2": {"Vzz_1e21_V_per_m2": -7.94, "asymmetry": 0.54, "isotope": "17O", "quadrupole_coupling_size_MHz": 4.92, "highest_NQR_line_MHz": 1.4}, "O3": {"Vzz_1e21_V_per_m2": -5.92, "asymmetry": 0.88, "isotope": "17O", "quadrupole_coupling_size_MHz": 3.66, "highest_NQR_line_MHz": 0.988}}}, "ground_state": {"method": "r²SCAN", "program": "dft", "energy_above_hull_meV_per_atom": 28, "magnetic_order": "antiferromagnetic"}, "notes_on_the_results": {"notes": ["By Löwdin's projections, Sb's p orbital along the axis of Vzz holds 0.61 electrons, and the two across it 0.61 each on average. These counts move charge from anions to cations, so they compare only between sites with like neighbours, and to about 0.03 electron. In our tests an imbalance of under 0.2 electron followed the gradient poorly.", "Where the asymmetry is near 1, Vzz's sign and axis say little.", "The remaining notes are on the crystal's structure and ground state.", "Without a U, the gap in r²SCAN of a compound with moments on an open d shell can be several times too narrow."]}, "run_times": {"this_property": ["r²SCAN single point with electric field gradients (24 atoms, 196 k-points, spin-polarised): 2.2 min on 16 vCPUs (Intel Xeon).", "r²SCAN single point (24 atoms, 196 k-points, spin-polarised): 69 s on 16 vCPUs (Intel Xeon).", "Together these used 53 vCPU-minutes."]}}